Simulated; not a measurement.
{"formula": "InAlN2", "space_group": "Pna2_1", "property": "Bader charges", "method": {"name": "r²SCAN, with Bader's analysis of the density", "program": "our DFT code", "known_error": "In our tests on over 100 crystals, our DFT code's and VASP's mean charges of an element differed by 0.01 e in the median, and by about 0.3 e at most, in perchlorates, where our DFT code's match a calculation with all the electrons."}, "notes": ["A Bader charge is not an oxidation state: in a salt it's usually smaller, and in an alloy it also counts how the atoms share the space.", "Our own script averages the atoms' charges, and gives any maximum of the density on a bond between two like atoms of a non-metal or metalloid to those atoms.", "The remaining notes are on the crystal's structure and ground state.", "The gap in r²SCAN is typically 20 to 30% too narrow, by our tests."], "values": {"mean_charges_e": {"In": 1.55, "Al": 2.48, "N": -2.01}, "mean_basin_volumes_Å3": {"In": 14.5, "Al": 3.9, "N": 16.2}}, "structure": {"cell": {"a": 5.715, "b": 6.646, "c": 5.359}, "sites": [["In", "4a", 0.0907, 0.1235, 0], ["Al", "4a", 0.0761, 0.6256, 0.0029], ["N", "4a", 0.0596, 0.6032, 0.3544], ["N", "4a", 0.1042, 0.147, 0.4061]], "relaxed_in": "r²SCAN", "starting_structure": "a calculated one from the Materials Project"}, "ground_state": {"method": "r²SCAN", "program": "our DFT code", "energy_above_hull_meV_per_atom": 13, "magnetic_order": "none"}, "run_times": {"this_property": ["Our DFT code, r²SCAN single point with Bader charges (16 atoms, 200 k-points): 24 s on 4 vCPUs (AMD EPYC)."]}}